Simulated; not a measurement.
{"step": "SiH3Cl* → SiH2Cl* + H*", "face": "NiSi₂(111)", "about": "Part of a network of reactions for the thermal atomic layer deposition of NiSi2 on itself. The slab was cut from the crystal at rev-vdW-DF2's lattice (a = 5.437 Å), and is 10.9 Å thick, with its lowest 50% of atoms held and Si outermost. In rev-vdW-DF2 it had the lowest surface energy of 18 endings of 9 low-index faces that aren't polar, each in its smallest cell, at chemical potentials midway between those of the film's equilibria with its two neighbouring solids. In rev-vdW-DF2's tests of this slab with Cl, CO and an adatom, a finer k-mesh than the energies' moved an energy of adsorption by up to 0.02 eV (2.5%), a wider cell (where the site was the same) by 0.009 eV (1.1%), and more held layers by 0.01 eV (1.2%), where the percentages are of those energies' mean size.", "method": "Plane-wave PAW DFT in our DFT code. rev-vdW-DF2 made the structures and vibrations, from starts that learned potentials proposed, and r²SCAN+rVV10, optB88-vdW and RPBE are single points on those structures. optB88-vdW is close kin to rev-vdW-DF2, so their agreement shows little, and RPBE has no dispersion, so it binds large fragments too weakly. A star marks what is adsorbed. Each fragment is alone in its cell on a clean face, where a film that grows is crowded and rough. Energies are electronic, with no zero-point energy unless they say so. The slab is Ni36Si72, with its lowest 54 atoms held, in a cell of 1.15 nm² by 30 Å, with a dipole correction. Its k-mesh is 2×2 shifted for structures and 3×3 shifted for energies, which are extrapolated from a Gaussian smearing of 0.2 eV. Each energy had a search for lower electronic states. rev-vdW-DF2's also tested for a magnet, and the other methods have spin only where it found one. Wavenumbers are with the slab held still, so by the reduced mass the stretch of a bond to one of its atoms is too low, by up to about half where that atom is much the lighter. Reactants and products are each at their lowest found, and apart, from runs that aren't among those timed here. For a metal complex that any cycle doses, a whole silane, H2, O2, O3 and N2O, that is only among the forms in which it lands from the gas. Free molecules and solids were relaxed in rev-vdW-DF2 too, in cells and meshes of their own, and each method has one cutoff for them and the slab. Atoms count as bonded within 1.22 times the sum of their covalent radii plus 0.1 Å, and hollows of different stacking aren't told apart.", "search": "The learned potential PET-MAD began 18 scans and 40 guesses with the bonds half made, and refined the lowest, which it also tried at 24 other places. Another learned potential climbed from 32 copies of the lowest tops. DFT tried 3 of the lowest paths, and a lower one may exist. Moves between sites and conformers are taken to be faster than the step. One calculator jumped between all these structures, which is the likely cause of any warning on its trajectory's energy.", "known_errors": ["Against 15 barriers of small molecules on Ru, Rh, Ir and NiAl, derived from measurements (three are those of functionals that match molecular beams, one of them RPBE), the mean absolute error was 0.41 eV (46% of the mean size) in rev-vdW-DF2, 0.50 (55%) in r²SCAN+rVV10, 0.35 (39%) in optB88-vdW and 0.16 (18%) in RPBE. On average rev-vdW-DF2 put the 7 from the gas 0.56 eV (77%) too low, the 5 splittings on the surface 0.29 eV (31%) too low and the 3 recombinations 0.28 eV (22%) too high. In rev-vdW-DF2, 29 differences between them of over 0.2 eV (0.87 on average) were 58% off, and 86% had the right sign. So rev-vdW-DF2 missed our pass mark (0.2 eV and 25%, with differences under 50% off and 85% right in sign). RPBE met it. Trends between faces are barely tested. No measured case had a halogen, a precursor or a large ligand, or was on Mo or a silicide.", "A random 162 steps were searched again on PET-MAD alone, about three times as hard and from another seed. In rev-vdW-DF2 its top was over 0.1 eV lower (about 14% of a typical barrier) in 24, and that much higher in 11. Only 10 of the lower ones were converged saddles that lead to the products, and those were at most 0.5 eV lower.", "As a test of the program alone, VASP made r²SCAN+rVV10 single points on the same structures for 1099 steps of smaller fragments without spin. Its barriers differed from our DFT code's by a mean 0.004 eV (0.6% of their mean size), and by at most 0.03."], "outcome": "The top is a saddle that was converged on DFT's forces, with a negative curvature along its mode. DFT relaxations from its two sides gave the structures before and after it. Those could stop at 0.05 eV/Å, so either may be a shelf and no true minimum.", "top_above_the_reactants_eV": {"rev-vdW-DF2": 0.52, "r²SCAN+rVV10": 0.56, "optB88-vdW": 0.57, "RPBE": 0.62, "range": "0.10 eV, 18% of their mean size (0.05 eV without RPBE)"}, "top_above_the_free_molecule_eV": {"rev-vdW-DF2": 0.23, "r²SCAN+rVV10": 0.26, "optB88-vdW": 0.21, "RPBE": 0.77, "range": "0.56 eV, 152% of their mean size (0.05 eV without RPBE)", "signs": "agree"}, "reaction_energy_eV": {"rev-vdW-DF2": -0.75, "r²SCAN+rVV10": -0.97, "optB88-vdW": -0.73, "RPBE": -0.64, "range": "0.33 eV, 43% of their mean size (0.24 eV without RPBE)", "signs": "agree"}, "rates": {"about": "By transition-state theory, at kT/h over the highest in free energy of the top and the two sides, with no tunnelling, diffusion or count of equivalent paths. Where two fragments meet, a constant is per site, and is to be multiplied by both coverages. The adsorbate's atoms vibrate harmonically on a rigid slab, with imaginary modes and those under 50 cm⁻¹ raised to that, which understates the entropy of what is loosely bound.", "°C": [200, 300, 400], "forward": {"rev-vdW-DF2_zero_point_change_to_the_top_eV": -0.09, "rev-vdW-DF2_prefactor_over_the_top_at_300_°C_per_s": "3.0e+11", "log10_rate_constant_per_s": {"rev-vdW-DF2": [6.8, 7.6, 8.2], "r²SCAN+rVV10": [6.4, 7.3, 7.9], "optB88-vdW": [6.3, 7.2, 7.9], "RPBE": [5.8, 6.8, 7.5], "range": [1.0, 0.8, 0.7], "range_without_RPBE": [0.5, 0.4, 0.3]}}, "backward": {"rev-vdW-DF2_zero_point_change_to_the_top_eV": -0.06, "rev-vdW-DF2_prefactor_over_the_top_at_300_°C_per_s": "3.7e+12", "log10_rate_constant_per_s": {"rev-vdW-DF2": [-0.4, 1.9, 3.5], "r²SCAN+rVV10": [-3.1, -0.3, 1.6], "optB88-vdW": [-0.7, 1.7, 3.3], "RPBE": [-0.2, 2.0, 3.6], "range": [2.9, 2.3, 2.0], "range_without_RPBE": [2.7, 2.2, 1.9]}}, "from_the_gas": {"about": "Of an ideal gas that is trapped at every collision, and then either leaves or takes this step, on 15 sites a nm².", "collisions_per_site_and_s_at_10_Pa": [9900.0, 9000.0, 8300.0], "log10_chance_per_collision": {"rev-vdW-DF2": [-5.5, -5.1, -4.7], "r²SCAN+rVV10": [-5.9, -5.4, -5.0], "optB88-vdW": [-5.3, -4.9, -4.5], "RPBE": [-11.3, -9.8, -8.7], "range": [6.0, 4.9, 4.2], "range_without_RPBE": [0.6, 0.5, 0.5]}}}, "in_rev-vdW-DF2": {"apart": {"SiH3Cl*": "no bond to the slab", "H*": "H to 1 Si", "SiH2Cl*": "Si to 1 Si"}, "along_the_path": {"before": {"eV_against_the_top_on_the_structures_mesh": -0.55, "parting_Si1–H2_Å": 1.49, "bonded": "no bond to the slab"}, "top": {"eV_against_the_top_on_the_structures_mesh": 0.0, "parting_Si1–H2_Å": 1.66, "bonded": "Si to 1 Si; H to 1 Si"}, "after": {"eV_against_the_top_on_the_structures_mesh": -1.27, "parting_Si1–H2_Å": 4.15, "bonded": "Si to 1 Si; H to 1 Si"}}, "at_the_top": {"bonds_to_the_slab_Å": {"Si1–Si(s)": [2.65], "H2–Si(s)": [1.86]}, "own_bonds_Å": {"Si1–H2": 1.66, "Si1–H3": 1.5, "Si1–H4": 1.49, "Si1–Cl5": 2.13}, "bader_charge_e": -0.24, "bader_charges_e": {"Si1": 2.27, "H2": -0.51, "H3": -0.63, "H4": -0.63, "Cl5": -0.74}, "work_function_eV": {"clean": 4.74, "with_it": 5.24}, "largest_move_of_a_slab_atom_Å": 0.16, "wavenumbers_cm-1": "236i 21 48 112 182 298 371 432 662 792 805 887 1214 2068 2138", "structure_Å": "Si1 0.00 0.00 2.41; H2 0.79 1.00 1.35; H3 -1.18 -0.89 2.68; H4 1.19 -0.51 3.16; Cl5 -0.74 1.74 3.38; Si(s) 0.06 -1.26 0.08; Si(s) 1.83 1.89 0.08"}}, "notes": ["SiH3Cl* is taken as it lands from the gas, with no full bond from its Si to the slab. A form with one may be much lower, and may be the one in which it lands on another face.", "In RPBE the reactant lies above the free molecule at this structure, so that method's rates here mean little."], "run_times": ["a search for a fragment's poses with the learned potential PET-MAD (113 atoms): 447 s on 16 vCPUs (AMD EPYC).", "a search for a step's saddles with the learned potential PET-MAD (113 atoms): 3,520 s on 16 vCPUs (AMD EPYC).", "rev-vdW-DF2 search for a saddle and its ends in our DFT code, with the learned potential PET-MAD choosing the steps, 2 runs (113 atoms): 934 to 1,293 s each on 16 vCPUs (AMD EPYC).", "rev-vdW-DF2 relaxation of a slab in our DFT code (108 atoms): 33 s on 16 vCPUs (AMD EPYC).", "rev-vdW-DF2 single point on a slab in our DFT code, with a search for lower electronic states, 3 runs (108 to 113 atoms): 26 to 485 s each on 16 vCPUs (AMD EPYC).", "r²SCAN+rVV10 single point on a slab in our DFT code, with a search for lower electronic states, 2 runs (108 to 113 atoms): 154 to 410 s each on 16 vCPUs (AMD EPYC).", "optB88-vdW single point on a slab in our DFT code, with a search for lower electronic states, 2 runs (108 to 113 atoms): 47 to 143 s each on 16 vCPUs (AMD EPYC, Intel Xeon).", "RPBE single point on a slab in our DFT code, with a search for lower electronic states, 2 runs (108 to 113 atoms): 34 to 68 s each on 16 vCPUs (AMD EPYC).", "searches for saddles and their ends with a learned potential, and not DFT (113 atoms): 12 s on one shared H100.", "rev-vdW-DF2 force constants of an adsorbate by finite differences in our DFT code (113 atoms): 686 s on 16 vCPUs (AMD EPYC)."]}